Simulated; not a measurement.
{"formula": "FeIr5", "space_group": "P4/mmm", "property": "electric field gradients and quadrupole couplings", "method": {"name": "r²SCAN", "program": "dft", "known_error": "These runs use the DFT code's usual PAW data, as the ground state did."}, "notes": ["The gradients are for atoms at rest. Vzz is the tensor's principal value of largest size. A coupling is the size of eQVzz/h, for the isotope's tabulated quadrupole moment Q (Stone, IAEA, INDC(NDS)-0833, 2021). A site's number counts its element's sites in the structure's order.", "Spin–orbit coupling is left out, which can move the gradients at and beside Ir. In our tests it moved some heavy elements' by next to nothing, and Bi's in Bi₂Se₃ by over half.", "The gradients are those of the magnetic state, whose order, uneven filling of the orbitals or slight distortion can give a site a gradient or an asymmetry that the structure's symmetry forbids. Where it makes a site's atoms differ, the largest is given. An NQR line leaves out the hyperfine field of that order, which would split it.", "The remaining notes are on the crystal's structure and ground state.", "r²SCAN puts the magnetic metals Cr, Fe and Co too low in energy beside many of their compounds, so one that has been made can seem unstable, most of all where that element is among its competing phases.", "r²SCAN can give a metal moments that are too large, or that the real one lacks, and can choose the wrong order."], "caution": "Some of these results are doubtful; see the notes after them.", "values": {"sites": {"Fe": {"Vzz_1e21_V_per_m2": -1.16, "asymmetry": 0.0}, "Ir1": {"Vzz_1e21_V_per_m2": -0.58, "asymmetry": 0.0, "Vzz_axis": "along c", "isotope": "191Ir", "quadrupole_coupling_size_MHz": 11.4, "highest_NQR_line_MHz": 5.7}, "Ir2": {"Vzz_1e21_V_per_m2": -1.03, "asymmetry": 0.0, "Vzz_axis": "along c", "isotope": "191Ir", "quadrupole_coupling_size_MHz": 20.3, "highest_NQR_line_MHz": 10.2}, "Ir3": {"Vzz_1e21_V_per_m2": 4.32, "asymmetry": 0.0, "Vzz_axis": "along c", "isotope": "191Ir", "quadrupole_coupling_size_MHz": 85.2, "highest_NQR_line_MHz": 42.6}}}, "structure": {"cell": {"a": 2.72, "c": 11.243}, "sites": [["Fe", "1a", 0, 0, 0], ["Ir", "1d", 0.5, 0.5, 0.5], ["Ir", "2g", 0, 0, 0.3295], ["Ir", "2h", 0.5, 0.5, 0.1581]], "relaxed_in": "r²SCAN", "starting_structure": "a calculated one from the Alexandria database"}, "ground_state": {"method": "r²SCAN", "program": "dft", "energy_above_hull_meV_per_atom": 41, "magnetic_order": "antiferromagnetic"}, "notes_on_the_results": {"notes": ["At Ir1, a coarser mesh of k-points changes the gradient by 17%.", "At Ir2, a coarser mesh of k-points changes the gradient by 20%.", "By Löwdin's projections in the DFT code, Ir1's d orbitals hold 7.85 electrons, and dxy + dx²−y² − (dxz + dyz)/2 − dz² is +0.01, with z along the axis of Vzz; Ir2's d orbitals hold 7.86 electrons, and dxy + dx²−y² − (dxz + dyz)/2 − dz² is −0.01, with z along the axis of Vzz; Ir3's d orbitals hold 7.96 electrons, and dxy + dx²−y² − (dxz + dyz)/2 − dz² is −0.06, with z along the axis of Vzz. These counts move charge from anions to cations, so they compare only between sites with like neighbours, and to about 0.03 electron. A positive imbalance makes Vzz more positive, but uneven p orbitals, which aren't counted, often outweigh it.", "The gradient at Ir1, Ir2 and Ir3 is less sure than the known error says.", "At Fe, a coarser mesh of k-points may change the gradient by up to a quarter, or by 0.04 × 10²¹ V/m² where it is small.", "The remaining notes are on the crystal's structure and ground state.", "Another structure of this formula, one from Alexandria in space group Cmmm, lies 19 meV per atom below the crystal."]}, "run_times": {"this_property": ["r²SCAN single point with electric field gradients, 3 runs (12 atoms, 1,152 k-points, spin-polarised): 81 to 92 s each on 16 vCPUs (Intel Xeon), summing to 4.4 min.", "r²SCAN search for the lowest filling of the orbitals with electric field gradients (12 atoms, 1,152 k-points, spin-polarised): 3.1 min on 16 vCPUs (Intel Xeon).", "r²SCAN single point with electric field gradients on a coarser k-mesh as a check (12 atoms, 486 k-points, spin-polarised): 1.8 min on 4 vCPUs (Intel Xeon).", "r²SCAN single point (12 atoms, 486 k-points, spin-polarised): 21 s on 16 vCPUs (AMD EPYC).", "Together these used 2.2 vCPU-hours."]}}